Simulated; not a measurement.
{"material": "amorphous BaO on GaN", "family": "amorphous insulators on GaN and silicon carbide", "design": {"channel": "GaN", "host": "Ba", "guest": null, "share": 0.5, "nitrogen": 0}, "what": "one cell of amorphous BaO", "formula": "Ba44O44", "method": "Quenched from the melt with the learned potential PET-MAD, which also gave the vibrations, and relaxed with its cell in r²SCAN (our DFT code). The gap with vibrations is from one snapshot, so its difference from the gap at rest is noisy. A gap is at Γ. It passes over one filled level for every 20 anions, and up to as many empty ones that are spread over fewer than ten atoms. Our DFT code is version 0.2.0, and VASP is version 6.6.1, in our patched build r10. PET-MAD gives forces in two ways, as the gradient of its energy and by a quicker direct prediction, which needn't agree with it. This cell was quenched with the gradient, and the glasses in the method's own check against measurements with the direct forces. The optical permittivity is from r²SCAN in VASP.", "check_against_measurements": {"summary": "Barriers for holes were compared with 18 photoemission values from three groups, mostly of simple oxides on GaN. A change of insulator within one group's values was 0.63 eV off, against 1.03 eV for predicting no change, but among the metal oxides alone it was hardly better than predicting no change. Barriers for electrons failed the same check (1.6 eV off, no better than no change), and oxynitrides, the interface's own dipole and the other properties are unchecked.", "properties": {"barrier for holes": {"bar": "missed, with an error in a change of 0.63 eV, where 0.5 was allowed and predicting no change gives 1.03", "least_change_taken_as_resolved": "0.65 eV"}}, "failed": {"barrier for electrons": "an error in a change of 1.63 eV, against a bar of 0.50 and 1.60 for predicting no change"}}, "known_limit": "Against 12 measured cases on GaN and SiC, ten of this method's conduction edges were within about 0.8 eV, as often high as low. MgO's was about 3 eV too low, and that of an oxide of Al and Ti 1.5 eV too high. So a change in the barrier for electrons between insulators was no better than predicting none.", "caveats": ["By our own rule, a cell is partly crystallised if its cations' strongest Bragg peak is over half a perfect crystal's. Glassy ones have 0.15 to 0.4 of it, and some lie between.", "The hybrid's gaps of these glasses can miss those of real films by about 2 eV either way. Silica's is 9.9 eV against a measured 8.9 (Afanas'ev and Stesmans, 2000), and MgO's barriers on GaN are 2.3 eV for holes and 0.1 for electrons, against a measured 1.2 and 2.8 (Supardan and colleagues, 2019)."], "quench_ps": 13.8, "partly_crystallised": false, "density_g_cm3": 5.404, "optical_permittivity_zz": 3.804, "gap_ev": {"r2scan": 2.404, "hse06": 3.263, "dielectric_dependent_pbe0": 4.087, "dielectric_dependent_pbe0_with_vibrations": 3.977}, "cations": {"Ba": {"anions_around": 4.886, "median_bond_angstrom": 2.639}}, "largest_force_left_ev_angstrom": 0.057, "structure_from_learned_potential": {"lattice_angstrom": [[12.915, 0.0, 0.0], [0.0, 12.915, 0.0], [0.0, 0.0, 12.915]], "sites_fractional": [["Ba", 0.4068, 0.9984, 0.8515], ["O", 0.0718, 0.7904, 0.8125], ["Ba", 0.8071, 0.0272, 0.5545], ["Ba", 0.5482, 0.2969, 0.764], ["O", 0.0814, 0.6008, 0.3576], ["Ba", 0.3832, 0.0976, 0.2883], ["Ba", 0.9043, 0.5489, 0.4645], ["O", 0.1875, 0.3393, 0.9988], ["O", 0.2597, 0.426, 0.453], ["O", 0.7435, 0.446, 0.4063], ["O", 0.1852, 0.8707, 0.1984], ["Ba", 0.986, 0.8321, 0.5864], ["O", 0.6592, 0.718, 0.1826], ["O", 0.5492, 0.4259, 0.0981], ["O", 0.9295, 0.5138, 0.6648], ["Ba", 0.138, 0.6815, 0.19], ["O", 0.8548, 0.656, 0.8905], ["O", 0.002, 0.026, 0.6233], ["Ba", 0.2264, 0.8988, 0.3891], ["Ba", 0.5089, 0.732, 0.8797], ["Ba", 0.6344, 0.8972, 0.0898], ["Ba", 0.1066, 0.4165, 0.5965], ["Ba", 0.0404, 0.1642, 0.4756], ["Ba", 0.6626, 0.5131, 0.2294], ["O", 0.5032, 0.3765, 0.5778], ["O", 0.0024, 0.2401, 0.1444], ["O", 0.8042, 0.9794, 0.1487], ["O", 0.3026, 0.5559, 0.2143], ["Ba", 0.5456, 0.2206, 0.1037], ["Ba", 0.9154, 0.8439, 0.9174], ["O", 0.5331, 0.0291, 0.184], ["Ba", 0.1818, 0.8824, 0.9941], ["Ba", 0.6071, 0.5409, 0.5223], ["O", 0.392, 0.9186, 0.67], ["Ba", 0.4119, 0.4131, 0.3195], ["Ba", 0.1394, 0.4182, 0.2992], ["Ba", 0.7086, 0.4003, 0.9708], ["O", 0.989, 0.777, 0.0914], ["Ba", 0.696, 0.0621, 0.2995], ["Ba", 0.2543, 0.2616, 0.8257], ["O", 0.144, 0.2344, 0.6535], ["O", 0.0144, 0.3582, 0.4325], ["O", 0.3947, 0.3994, 0.8487], ["Ba", 0.0193, 0.1174, 0.8055], ["Ba", 0.9693, 0.9215, 0.2292], ["Ba", 0.0363, 0.5981, 0.8066], ["O", 0.8433, 0.4683, 0.1199], ["O", 0.9189, 0.2862, 0.8736], ["O", 0.2459, 0.0878, 0.4551], ["O", 0.204, 0.5792, 0.6768], ["O", 0.3391, 0.8135, 0.9092], ["Ba", 0.2378, 0.6324, 0.4705], ["Ba", 0.356, 0.4397, 0.0434], ["Ba", 0.2198, 0.0297, 0.6378], ["Ba", 0.7333, 0.7898, 0.3866], ["Ba", 0.5135, 0.0646, 0.5739], ["O", 0.5197, 0.5727, 0.3593], ["O", 0.9008, 0.8827, 0.4072], ["O", 0.583, 0.9052, 0.8946], ["Ba", 0.1837, 0.1807, 0.0977], ["O", 0.2014, 0.0684, 0.9161], ["O", 0.7625, 0.6746, 0.5368], ["Ba", 0.3411, 0.2614, 0.5353], ["Ba", 0.4424, 0.7036, 0.2469], ["O", 0.1652, 0.8205, 0.5548], ["O", 0.5091, 0.6621, 0.6987], ["O", 0.8321, 0.1635, 0.4284], ["Ba", 0.8423, 0.333, 0.7064], ["Ba", 0.9993, 0.3864, 0.0138], ["Ba", 0.8389, 0.1482, 0.0474], ["Ba", 0.6572, 0.2769, 0.4745], ["O", 0.3408, 0.2659, 0.1926], ["O", 0.7137, 0.2253, 0.1968], ["O", 0.6777, 0.1603, 0.6472], ["O", 0.3953, 0.159, 0.7183], ["O", 0.3709, 0.7763, 0.4075], ["O", 0.7012, 0.4355, 0.7735], ["Ba", 0.2523, 0.7671, 0.7272], ["Ba", 0.6916, 0.0583, 0.8245], ["O", 0.4932, 0.1853, 0.4125], ["Ba", 0.4971, 0.8008, 0.5555], ["Ba", 0.8653, 0.3163, 0.2831], ["Ba", 0.3894, 0.5075, 0.694], ["Ba", 0.8338, 0.6573, 0.0865], ["O", 0.6379, 0.9329, 0.4832], ["Ba", 0.7514, 0.6165, 0.732], ["O", 0.8681, 0.0284, 0.8809], ["O", 0.6508, 0.2113, 0.9357]]}, "structure_after_r2scan": {"lattice_angstrom": [[13.349, 0.532, -0.215], [0.532, 13.64, 0.182], [-0.215, 0.182, 11.409]], "sites_fractional": [["Ba", 0.4376, 0.9925, 0.9225], ["O", 0.1146, 0.8553, 0.8357], ["Ba", 0.8393, 0.0382, 0.5408], ["Ba", 0.5526, 0.2569, 0.7535], ["O", 0.038, 0.6022, 0.3317], ["Ba", 0.3634, 0.0857, 0.2577], ["Ba", 0.9076, 0.5506, 0.4927], ["O", 0.1489, 0.394, 0.9275], ["O", 0.2562, 0.4226, 0.475], ["O", 0.752, 0.4681, 0.4118], ["O", 0.1304, 0.0528, 0.2235], ["Ba", 0.0241, 0.8461, 0.638], ["O", 0.7127, 0.712, 0.1837], ["O", 0.5157, 0.4291, 0.1445], ["O", 0.9551, 0.4903, 0.7253], ["Ba", 0.1265, 0.6864, 0.1728], ["O", 0.9438, 0.6529, 0.9546], ["O", 0.0542, 0.0077, 0.5501], ["Ba", 0.1881, 0.9261, 0.3858], ["Ba", 0.5271, 0.7635, 0.8187], ["Ba", 0.6701, 0.8855, 0.0892], ["Ba", 0.1234, 0.3979, 0.6336], ["Ba", 0.069, 0.177, 0.4565], ["Ba", 0.6446, 0.5396, 0.2364], ["O", 0.5007, 0.3685, 0.5494], ["O", 0.0009, 0.3095, 0.1768], ["O", 0.8197, 0.992, 0.0485], ["O", 0.2742, 0.5526, 0.1896], ["Ba", 0.5392, 0.2357, 0.1376], ["Ba", 0.9368, 0.8458, 0.9329], ["O", 0.5204, 0.0293, 0.1276], ["Ba", 0.1982, 0.9143, 0.0322], ["Ba", 0.6207, 0.5378, 0.5673], ["O", 0.4129, 0.881, 0.7019], ["Ba", 0.4124, 0.4479, 0.3415], ["Ba", 0.1269, 0.4229, 0.2943], ["Ba", 0.6338, 0.4221, 0.9508], ["O", 0.0376, 0.8506, 0.1197], ["Ba", 0.6356, 0.0343, 0.3156], ["Ba", 0.2726, 0.2375, 0.8374], ["O", 0.1649, 0.2072, 0.6513], ["O", 0.0123, 0.3824, 0.461], ["O", 0.4203, 0.3685, 0.8518], ["Ba", 0.0323, 0.093, 0.7862], ["Ba", 0.9425, 0.9747, 0.2269], ["Ba", 0.0932, 0.5661, 0.8523], ["O", 0.7865, 0.4728, 0.0685], ["O", 0.9229, 0.2286, 0.8723], ["O", 0.312, 0.0495, 0.4679], ["O", 0.2031, 0.5847, 0.6832], ["O", 0.3809, 0.8084, 0.9733], ["Ba", 0.2033, 0.6345, 0.4657], ["Ba", 0.3259, 0.4177, 0.0434], ["Ba", 0.2537, 0.0085, 0.6691], ["Ba", 0.7175, 0.7745, 0.4093], ["Ba", 0.5106, 0.0107, 0.5867], ["O", 0.4946, 0.6113, 0.3681], ["O", 0.8057, 0.9264, 0.3642], ["O", 0.6166, 0.9137, 0.8782], ["Ba", 0.1407, 0.1975, 0.0946], ["O", 0.2132, 0.0755, 0.9185], ["O", 0.769, 0.6611, 0.5944], ["Ba", 0.3549, 0.2354, 0.5164], ["Ba", 0.3995, 0.6924, 0.1733], ["O", 0.2026, 0.8026, 0.5647], ["O", 0.4628, 0.6456, 0.6683], ["O", 0.8807, 0.2083, 0.5048], ["Ba", 0.857, 0.3268, 0.6796], ["Ba", 0.9558, 0.3862, 0.9749], ["Ba", 0.8127, 0.1826, 0.0607], ["Ba", 0.6453, 0.26, 0.4612], ["O", 0.3071, 0.2613, 0.173], ["O", 0.7112, 0.206, 0.2504], ["O", 0.6652, 0.1188, 0.6194], ["O", 0.4106, 0.1372, 0.7277], ["O", 0.2672, 0.7735, 0.2866], ["O", 0.7093, 0.4402, 0.748], ["Ba", 0.2761, 0.7508, 0.765], ["Ba", 0.7312, 0.0452, 0.8302], ["O", 0.4982, 0.1685, 0.3789], ["Ba", 0.4268, 0.7704, 0.4886], ["Ba", 0.8581, 0.3261, 0.3195], ["Ba", 0.3793, 0.4857, 0.6765], ["Ba", 0.873, 0.6157, 0.1468], ["O", 0.5624, 0.8829, 0.4329], ["Ba", 0.8078, 0.5948, 0.7973], ["O", 0.894, 0.9697, 0.751], ["O", 0.6549, 0.2325, 0.9528]]}, "run_times": ["r²SCAN and HSE06 on the channel's crystal in our DFT code (4 atoms): 11 s on 16 vCPUs (Intel Xeon).", "melt and quench of the insulator on the channel with PET-MAD, 10 runs (271 atoms): 579 to 2,046 s each on 16 vCPUs (AMD EPYC, Intel Xeon).", "r²SCAN relaxation of the stack in our DFT code, 10 runs (361 atoms): 545 to 1,443 s each on 16 vCPUs (AMD EPYC, Intel Xeon).", "melt, quench and vibrations of the glass with PET-MAD, on its energy's gradient, 6 runs (88 atoms): 2,094 to 2,319 s each on 4 vCPUs (AMD EPYC).", "r²SCAN relaxation of the glass in our DFT code, 6 runs (88 atoms): 248 to 737 s each on 16 vCPUs (AMD EPYC).", "levels of the glass in our DFT code, once with HSE06 and twice with dielectric-dependent PBE0, 6 runs (88 atoms): 301 to 802 s each on 16 vCPUs (AMD EPYC, Intel Xeon)."]}